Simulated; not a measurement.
{"formula": "Cu2HgSnSeS3", "space_group": "Cm", "property": "surface energy and work function", "of": {"face": "(1 1 -1)", "terminations": ["half a plane of Hg, with S at 0.63 Å beneath it as cut", "half a plane of Hg, with S at 0.56 Å beneath it as cut"]}, "method": {"name": "r²SCAN on a slab", "program": "dft", "known_error": "In our r²SCAN tests, work functions were 0.2 eV too low on average and up to 0.7 (37 faces of 16 crystals), and five elements' mean surface energies within 21% of measurement; compounds' are untested."}, "notes": ["The surface stress is rough: in our test on one face of a metal, it went from 0.8 to 1.9 N/m with the mesh and the thickness.", "The cut leaves half of one plane on each side, and a face that ends in a whole plane can have very different values.", "The cut breaks 5.7 Cu–S (2.29 to 2.30 Å), 4.3 Hg–S (2.58 to 2.59 Å) and 1.4 Hg–Se (2.65 Å) bonds per nm², for the two new faces together.", "The slab's two sides differ, so its energy and stress are their means, and any pair of numbers is in the order of the terminations.", "The slab is bare and stoichiometric. A learned potential (PET-OMat) chose its cut and starting positions, from which r²SCAN relaxed it, with its middle held. A reconstruction may have been missed, and no other thickness was tried.", "The values leave out spin–orbit coupling.", "The remaining notes are on the crystal's structure and ground state.", "r²SCAN puts Cu's and Ag's filled d levels too high, so such a compound's gap is typically 0.6 to 1.1 eV too narrow, and can close."], "caution": "Some of these results are doubtful; see the notes after them.", "structure": {"cell": {"a": 7.993, "b": 7.996, "c": 6.811, "beta": 125.59}, "sites": [["Cu", "4b", 0, 0.2354, 0], ["Hg", "2a", 0.4927, 0, 0.4815], ["Sn", "2a", 0.9855, 0, 0.4834], ["Se", "2a", 0.3779, 0, 0.7762], ["S", "2a", 0.8892, 0, 0.7654], ["S", "4b", 0.351, 0.2607, 0.2053]], "relaxed_in": "r²SCAN", "starting_structure": "a calculated one from the Open Quantum Materials Database", "slab": {"atoms": 48, "thickness_A": 15.1, "surface_cell": {"a": 6.83, "b": 10.54, "gamma": 102.0}}}, "values": {"mean_surface_energy_J_per_m2": 0.43, "work_function_eV": null, "mean_tensile_surface_stress_averaged_over_directions_N_per_m": -0.3, "outer_atoms_move_out_from_slab_middle_A": [{"Hg": -0.96}, {"Hg": -0.95}]}, "ground_state": {"method": "r²SCAN", "program": "dft", "energy_above_hull_meV_per_atom": 26, "magnetic_order": "none"}, "notes_on_the_results": {"notes": ["The crystal has next to no gap, but the slab has one of 0.28 eV, and its Fermi level is taken at the middle of that. So its levels are unreliable, and aren't given as values.", "Relaxing moves Hg atoms by up to 1.1 Å, so the values are of a face that has rearranged, and may no longer end as it was cut.", "Another cut of this face gives 0.53 J/m², as the mean of its two sides."]}, "run_times": {"this_property": ["The learned potential PET-OMat, first guess at the structure, which DFT may not use (8 atoms): 12 s on 4 vCPUs (AMD EPYC).", "The learned potential PET-OMat, screening and relaxations of candidate slabs, 3 runs (at most 112 atoms): from 49 s (1 face) to 4.0 min (13 faces) on 16 vCPUs, summing to 5.7 min.", "r²SCAN relaxation in a fixed cell, 5 runs (cell with vacuum): from 99 s (24 atoms, 49 k-points, 5 steps) to 4.0 min (48 atoms, 24 k-points, 6 steps) on 16 vCPUs (AMD EPYC), summing to 12 min.", "r²SCAN single point, 10 runs: from 34 s (8 atoms, 1,200 k-points) to 3.5 min (48 atoms, 48 k-points, cell with vacuum) on 16 vCPUs (AMD EPYC), summing to 18 min.", "r²SCAN single point with band energies, 3 runs (cell with vacuum): from 2.2 min (24 atoms, 100 k-points, bands at 38 k-points) to 4.4 min (48 atoms, 48 k-points, bands at 17 k-points) on 16 vCPUs (AMD EPYC), summing to 11 min.", "Together these used 12 vCPU-hours.", "These runs were for 5 cuts of its faces together."]}}